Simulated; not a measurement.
{"title": "On LiF(100), SiHCl(CH₃)₂ hands one Cl to one Li atom, and leaves with one of the surface's halogen atoms", "sort": "barrier of a ligand exchange", "process": "A model of a step in thermal atomic layer etching. Materials and reagents are varied systematically, so this pair needn't be a known or workable etch.", "equation": "F* + SiHCl(CH₃)₂ → Cl* + SiHF(CH₃)₂", "notation": "A star marks what is bound to the surface. Each gas is the one written molecule, though some would condense or form dimers, as those of Al and Ga do strongly.", "surface": "LiF(100). The reacting atom is one of the top Li atoms, chosen for its low coordination. It starts with 5 F as neighbours, of which no F is terminal. Only paths that hand the ligand to that atom were searched.", "series": [{"series": "On fluorides and fluorinated surfaces, SiHCl(CH₃)₂ hands one Cl to a metal atom, and leaves with one of the surface's halogen atoms", "what_changes": "the surface", "here": "LiF(100)"}, {"series": "On LiF(100), a reagent hands one Cl to one Li atom, and leaves with one of the surface's halogen atoms", "what_changes": "the reagent", "here": "SiHCl(CH₃)₂"}, {"series": "On LiF(100), a compound of Si hands one Cl to one Li atom, and leaves with one of the surface's halogen atoms", "what_changes": "the ligands that stay", "here": "SiHCl(CH₃)₂"}], "method": {"slab": "The slab was cut from the crystal, at r²SCAN+rVV10's lattice, as a stoichiometric and nonpolar one whose ending the learned potential PET-MAD chose. Both its sides were relaxed in r²SCAN+rVV10 before its lowest atoms were held. For this record DFT relaxed all but the 60 held atoms of the slab's 150 (Li₇₅F₇₅), in a periodic cell of 11.58 by 11.58 Å at 118° (1.18 nm²) that is 27.5 Å high.", "dft": "Plane-wave PAW DFT, with a cutoff of 570 eV (around which the plane waves fade out), the Γ point alone, Gaussian smearing of 0.02 eV and a dipole correction. Each gas is one molecule in a box, at the same cutoff. Structures were converged on r²SCAN+rVV10's own forces, to 0.03 eV/Å unless a doubt says otherwise, by our optimiser, in which a learned potential only chooses the next point. Each energy is then a single point with a search for lower electronic states, magnetic ones included. The values in HSE06-D3(BJ), rev-vdW-DF2, RPBE and ωB97M-V are such single points on r²SCAN+rVV10's structures, and not those methods' own minima or saddles. RPBE has no dispersion term, so can put a state that dispersion binds, as it does a large adsorbed molecule, far too high.", "search": "Paths were searched with the potential PET-MAD (PET-MAD-S 1.6, learned from r²SCAN without spin), with D3(BJ) added. From 16 choices of reacting atoms it relaxed 208 poses with the bonds half made, tried to climb from 34 of them to saddles, and drove the bonds from 20 other starts, and found 24 paths, repeats included. The choices were of these sorts: Si goes to a bridging F of the same Li atom; Si goes to a bridging F that isn't bonded to that Li atom. 5 of the lowest paths were then tried in DFT. The record gives one that runs downhill from the gas if there is one, and otherwise the lowest, preferring those without side reactions. Each saddle has a negative curvature in DFT, and was followed down on both sides. A lower path, or another reaction altogether, may exist. Any barrier between the gas and the path's start wasn't searched for in DFT. Where a path's products lie above its saddle, it was ranked mostly by their energy in the potential. The potential also searched for deeper bound states, from about 30 starts in which the ligand had already passed. In r²SCAN+rVV10, none had a rise to the products over 0.1 eV above the path's largest.", "zero_point_terms": "They are harmonic, from the vibrations of 17 atoms at and around the reacting bonds, with all the others held. None is given for a value whose free molecule isn't wholly among those atoms.", "warnings": "The optimiser's points go through the program's interface for dynamics, which can warn of a trajectory's energy whenever the search jumps to an unrelated structure. A real change of electronic state at a given structure shows against its single point, and is then listed as a doubt."}, "known_errors": ["This sort missed our check against the temperatures at which chlorosilanes begin to exchange Cl for F on fluoride powders, which tests only an order. Over 14 cases, the path's highest point over the free reagent in r²SCAN+rVV10 put 16 of 22 like pairs (73%) in the measured order, where the mark was 75% and chance gives 50%. No other reagent or sort of surface was tested. Si(CH₃)₄, which doesn't react, lay above SiCl₄ on 5 of the 5 fluorides that have both values, where the mark was 5 of 6. No single step's measured barrier was found.", "A search with twice the effort and another seed led DFT to a highest saddle or a product over 0.1 eV lower in 8 of 28 repeated cases (by up to 1.19 eV), and to another sort of outcome in 3. On bare oxides alone, it found a lower one in 4 of 7. A finer k-mesh changed 14 cases' energies by 0.003 eV on average (0.4% of their mean size), and by at most 0.01.", "Molecules and crystals passed our check of the changes between like cases, against measured or tabulated enthalpies, which include the vibrations that these energies lack. r²SCAN+rVV10's mean errors, with their shares of the enthalpies' mean size, were 0.17 eV (5%) for 19 sublimations of halides, 0.10 eV (9%) for 13 gaseous dimers and adducts, 0.31 eV (33%) for 9 gas reactions that each exchange two to four F for Cl (half of it from InF₃ alone) and 0.33 eV (35%) for 4 reactions that form gaseous acetylacetonates. In the first two groups its values mostly lie above the enthalpies. On r²SCAN+rVV10's structures the four shares were 4, 8, 50 and 52% in HSE06-D3(BJ); 11, 10, 39 and 46% in rev-vdW-DF2; 43, 42, 41 and 53% in RPBE; 4, 5, 35 and 24% in ωB97M-V.", "Energies are electronic ones, extrapolated to no smearing, with no zero-point, thermal or entropy terms and no spin–orbit coupling. They hold for this slab and coverage, and the slab's size wasn't varied for this case."], "doubts": ["Some of these results are doubtful; see the notes after them."], "reacting_bonds": {"site_and_mechanism": "Si goes to a bridging F that isn't bonded to that Li atom", "bonds_to_form": ["Cl153–Li52", "Si151–F121"], "bonds_to_break": ["Si151–Cl153"]}, "outcome": "Two saddles were found on the path. The step's largest rise is from the path's start to the products apart.", "values": [{"quantity": "barrier, for a part of the step", "definition": "The energy of saddle 1 less that of the path's start. It's the path's largest rise from a minimum to a later saddle.", "eV": {"r²SCAN+rVV10": 0.94, "HSE06-D3(BJ)": 0.94, "rev-vdW-DF2": 0.96, "RPBE": 1.16, "ωB97M-V": 0.97}, "agreement": "The slab's 4 methods with dispersion span 0.03 eV, or 3% of r²SCAN+rVV10's value.", "zero_point_term_to_add_eV": {"r²SCAN+rVV10": 0.0}}, {"quantity": "saddle's energy from the gas, for a part of the step", "definition": "The energy of saddle 1 less that of the reactants apart. It's negative where the saddle lies below the gas's level.", "eV": {"r²SCAN+rVV10": 0.57, "HSE06-D3(BJ)": 0.36, "rev-vdW-DF2": 0.68, "RPBE": 1.38, "ωB97M-V": 0.6}, "agreement": "The slab's 4 methods with dispersion agree on the sign, and span 0.32 eV, or 56% of r²SCAN+rVV10's value. RPBE, without dispersion, has the same sign as r²SCAN+rVV10."}, {"quantity": "reverse barrier, for a part of the step", "definition": "The energy of saddle 1 less that of the path's end. It's the largest such rise on the way back from the path's end.", "eV": {"r²SCAN+rVV10": 0.09, "HSE06-D3(BJ)": 0.12, "rev-vdW-DF2": 0.14, "RPBE": 0.31, "ωB97M-V": 0.14}, "agreement": "The slab's 4 methods with dispersion span 0.05 eV.", "zero_point_term_to_add_eV": {"r²SCAN+rVV10": -0.02}}, {"quantity": "largest rise", "definition": "Each method's own largest rise from one state to a later one, between the reactants and the products, among the states that it calculated. In r²SCAN+rVV10 it's from the path's start to the products apart.", "eV": {"r²SCAN+rVV10": 1.97, "HSE06-D3(BJ)": 2.05, "rev-vdW-DF2": 1.75, "RPBE": 1.38, "ωB97M-V": 1.9}, "agreement": "The slab's 4 methods with dispersion span 0.30 eV, or 15% of r²SCAN+rVV10's value."}, {"quantity": "adsorption energy", "definition": "The energy of the path's start less that of the reactants apart. It's negative where the gas binds, before it reacts. Only places near the reacting sites were searched.", "eV": {"r²SCAN+rVV10": -0.37, "HSE06-D3(BJ)": -0.57, "rev-vdW-DF2": -0.28, "RPBE": 0.22, "ωB97M-V": -0.37}, "agreement": "The slab's 4 methods with dispersion agree on the sign, and span 0.29 eV, or 78% of r²SCAN+rVV10's value. RPBE, without dispersion, has the opposite sign to r²SCAN+rVV10."}, {"quantity": "reaction energy", "definition": "The energy of the products apart less that of the reactants apart. It's negative where the step releases energy. The surface after was relaxed from this path's end, and may not be in its lowest form.", "eV": {"r²SCAN+rVV10": 1.59, "HSE06-D3(BJ)": 1.47, "rev-vdW-DF2": 1.47, "RPBE": 1.2, "ωB97M-V": 1.54}, "agreement": "The slab's 4 methods with dispersion agree on the sign, and span 0.12 eV, or 8% of r²SCAN+rVV10's value. RPBE, without dispersion, has the same sign as r²SCAN+rVV10."}, {"quantity": "reaction energy before anything leaves", "definition": "The energy of the path's end less that of the reactants apart.", "eV": {"r²SCAN+rVV10": 0.48, "HSE06-D3(BJ)": 0.24, "rev-vdW-DF2": 0.54, "RPBE": 1.07, "ωB97M-V": 0.46}, "agreement": "The slab's 4 methods with dispersion agree on the sign, and span 0.30 eV, or 63% of r²SCAN+rVV10's value. RPBE, without dispersion, has the same sign as r²SCAN+rVV10."}, {"quantity": "desorption energy of what leaves", "definition": "The energy of the products apart less that of the path's end. It includes the surface's relaxation afterwards, and no barrier to it was searched for.", "eV": {"r²SCAN+rVV10": 1.11, "HSE06-D3(BJ)": 1.23, "rev-vdW-DF2": 0.93, "RPBE": 0.13, "ωB97M-V": 1.07}, "agreement": "The slab's 4 methods with dispersion agree on the sign, and span 0.30 eV, or 27% of r²SCAN+rVV10's value. RPBE, without dispersion, has the same sign as r²SCAN+rVV10."}, {"quantity": "reaction energy once the surface has settled", "definition": "The same equation's energy, with the surface after in the lowest form that a separate search found for the ligand on that atom. It was relaxed by DFT, at a cutoff of 570 eV throughout, and no path to it was calculated. This record's doubts don't cover that form.", "eV": {"r²SCAN+rVV10": -0.1, "rev-vdW-DF2": 0.0, "RPBE": 0.12, "HSE06-D3(BJ)": -0.2, "ωB97M-V": -0.13}, "agreement": "The slab's 4 methods with dispersion span 0.20 eV. RPBE, without dispersion, has the opposite sign to r²SCAN+rVV10."}], "notes": ["Where two minima follow each other on the path, the saddle between them wasn't located. They can differ in conformation or in bonding.", "No rate is given, since the barrier or the vibrations that were calculated don't support one."], "states": {"about": "All of these are r²SCAN+rVV10's, unless a key names another method. An atom's number is its place in the cell, and a bonded neighbour is any atom within about 1.3 times the sum of the covalent radii, which at a saddle can be a mere contact. Energies count from the surface before the step, with any arriving gas far away. An imaginary wavenumber is from DFT's curvature along a direction that the optimiser's model gave, so its size is a lower limit. Stiff vibrations are the harmonic ones above 1300 cm⁻¹, of the atoms around the reacting bonds alone. A slab's gap and edges are those of the whole thin slab at its k-points, surface states and underside included, so they aren't the material's own. Where a molecule has no bound empty level, its LUMO is a state of its box. The dipole is the whole cell's, and is positive where its positive end is on top. A bond is called parted once it's over a fifth longer than at first, so its atoms can still be bonded neighbours.", "in_order": [{"state": "the surface before the step", "is": "a minimum", "bonded_neighbours_Å": {"Li52": "F110 1.95, F129 1.99, F124 1.99, F122 1.99, F123 1.99", "F121": "Li47 1.98, Li49 1.99, Li46 1.99, Li53 1.99, Li48 2.00"}, "bader_charges_e": {"Li52": 0.92, "F121": -0.91}, "gap_eV": {"r²SCAN+rVV10": 7.77, "HSE06-D3(BJ)": 8.75}, "band_edges_from_the_vacuum_eV": {"r²SCAN+rVV10": {"highest_filled": -8.18, "lowest_empty": -0.41}, "HSE06-D3(BJ)": {"highest_filled": -9.27, "lowest_empty": -0.53}}, "dipole_e_Å": -0.02}, {"state": "the arriving gas", "is": "a molecule of SiC₂H₇Cl", "lengths_Å": {"Si151–Cl153": 2.07}, "stiff_vibrations_per_cm": [2217], "bonded_neighbours_Å": {"Si151": "H152 1.48, C154 1.86, C158 1.86, Cl153 2.07", "Cl153": "Si151 2.07"}, "bader_charges_e": {"Si151": 2.92, "Cl153": -0.8}, "homo_lumo_gap_eV": {"r²SCAN+rVV10": 7.35, "HSE06-D3(BJ)": 7.63}}, {"state": "the path's start", "is": "a minimum", "energy_eV": -0.37, "lengths_Å": {"Cl153–Li52": 4.83, "Si151–F121": 3.3, "Si151–Cl153": 2.08}, "stiff_vibrations_per_cm": [2240], "bonded_neighbours_Å": {"Li52": "F110 1.95, F124 1.97, F129 1.98, F122 1.99, F123 1.99", "F121": "Li49 1.98, Li53 1.99, Li47 1.99, Li48 2.00, Li46 2.00", "Si151": "H152 1.48, C154 1.85, C158 1.86, Cl153 2.08", "Cl153": "Si151 2.08, Li46 2.85"}, "bader_charges_e": {"Li52": 0.92, "F121": -0.91, "Si151": 2.92, "Cl153": -0.8, "sum over the atoms from the gas": 0.0}, "gap_eV": {"r²SCAN+rVV10": 7.09, "HSE06-D3(BJ)": 7.49}, "dipole_e_Å": 0.19, "other_bonds_since_the_reactants": "Li46–Cl153 formed"}, {"state": "saddle 1", "is": "a saddle", "energy_eV": 0.57, "lengths_Å": {"Cl153–Li52": 3.78, "Si151–F121": 1.91, "Si151–Cl153": 2.26}, "angles_deg": {"Si151–Cl153–Li52": 129, "Cl153–Si151–F121": 81}, "imaginary_wavenumber_per_cm": 91, "stiff_vibrations_per_cm": [2023], "bonded_neighbours_Å": {"Li52": "F110 1.97, F122 1.98, F123 1.99, F129 1.99, F124 2.00", "F121": "Si151 1.91, Li47 2.14, Li49 2.18, Li53 2.18, Li46 2.21", "Si151": "H152 1.52, C154 1.87, C158 1.88, F121 1.91, Cl153 2.26", "Cl153": "Si151 2.26, Li53 2.42"}, "bader_charges_e": {"Li52": 0.92, "F121": -0.92, "Si151": 2.95, "Cl153": -0.8}, "gap_eV": {"r²SCAN+rVV10": 5.62, "HSE06-D3(BJ)": 6.09}, "dipole_e_Å": -0.43, "other_bonds_since_the_reactants": "Li47–H152 and Li53–Cl153 formed, and Li48–F121 parted"}, {"state": "intermediate 1", "is": "a minimum", "energy_eV": 0.48, "lengths_Å": {"Cl153–Li52": 3.79, "Si151–F121": 1.75, "Si151–Cl153": 2.46}, "other_bonds_since_the_reactants": "Li47–H152 and Li53–Cl153 formed, and Li48–F121 parted"}, {"state": "intermediate 2", "is": "a minimum", "energy_eV": 0.54, "lengths_Å": {"Cl153–Li52": 3.64, "Si151–F121": 1.69, "Si151–Cl153": 3.17}, "other_bonds_since_the_reactants": "Li47–H152 and Li53–Cl153 formed, and Li48–F121 and Li53–F109 parted"}, {"state": "saddle 2", "is": "a saddle", "energy_eV": 0.55, "lengths_Å": {"Cl153–Li52": 3.07, "Si151–F121": 1.69, "Si151–Cl153": 3.38}, "angles_deg": {"Si151–Cl153–Li52": 112, "Cl153–Si151–F121": 75}, "imaginary_wavenumber_per_cm": 35, "stiff_vibrations_per_cm": [2168], "bonded_neighbours_Å": {"Li52": "F123 1.99, F124 2.02, F122 2.03, F129 2.04, F110 2.19", "F121": "Si151 1.69, Li46 2.24, Li47 2.31, Li53 2.32, Li49 2.38", "Si151": "H152 1.49, F121 1.69, C158 1.84, C154 1.85", "Cl153": "Li53 2.26"}, "bader_charges_e": {"Li52": 0.92, "F121": -0.92, "Si151": 3.0, "Cl153": -0.87}, "gap_eV": {"r²SCAN+rVV10": 4.64, "HSE06-D3(BJ)": 5.13}, "dipole_e_Å": -0.49, "other_bonds_since_the_reactants": "Li53–Cl153 formed, and Li48–F121 and Li53–F109 parted"}, {"state": "the path's end", "is": "a minimum", "energy_eV": 0.48, "lengths_Å": {"Cl153–Li52": 2.47, "Si151–F121": 1.68, "Si151–Cl153": 3.78}, "stiff_vibrations_per_cm": [2196], "bonded_neighbours_Å": {"Li52": "F122 2.05, F129 2.06, F123 2.08, F124 2.11, F110 2.48, Cl153 2.47", "F121": "Si151 1.68, Li46 2.26, Li53 2.35, Li47 2.35, Li49 2.40", "Si151": "H152 1.49, F121 1.68, C158 1.84, C154 1.84", "Cl153": "Li53 2.37, Li52 2.47"}, "bader_charges_e": {"Li52": 0.92, "F121": -0.92, "Si151": 3.0, "Cl153": -0.88}, "gap_eV": {"r²SCAN+rVV10": 4.87, "HSE06-D3(BJ)": 5.37}, "dipole_e_Å": -0.38, "other_bonds_since_the_reactants": "Li53–Cl153 formed, and Li48–F121, Li49–F121, Li52–F110 and Li53–F109 parted"}, {"state": "the surface after the step", "is": "a minimum", "lengths_Å": {"Cl153–Li52": 2.31}, "bonded_neighbours_Å": {"Li52": "F129 1.92, F122 1.96, F123 2.18, F124 2.44, F110 2.47, Cl153 2.31", "Cl153": "Li53 2.28, Li52 2.31"}, "bader_charges_e": {"Li52": 0.91, "Cl153": -0.9}, "gap_eV": {"r²SCAN+rVV10": 4.59, "HSE06-D3(BJ)": 5.18}, "band_edges_from_the_vacuum_eV": {"r²SCAN+rVV10": {"highest_filled": -6.33, "lowest_empty": -1.74}, "HSE06-D3(BJ)": {"highest_filled": -6.96, "lowest_empty": -1.78}}, "dipole_e_Å": -0.84, "other_bonds_since_the_reactants": "Li53–Cl153 formed, and Li52–F110, Li52–F124, Li53–F109 and Li53–F126 parted"}, {"state": "the leaving gas", "is": "a molecule of SiC₂H₇F", "lengths_Å": {"Si151–F121": 1.61}, "stiff_vibrations_per_cm": [2208], "bonded_neighbours_Å": {"F121": "Si151 1.61", "Si151": "H152 1.49, F121 1.61, C158 1.85, C154 1.85"}, "bader_charges_e": {"F121": -0.88, "Si151": 3.03}, "homo_lumo_gap_eV": {"r²SCAN+rVV10": 7.66, "HSE06-D3(BJ)": 8.0}}]}, "structures": {"about": "Positions in Å of the reacting groups and the atoms that hold them, with the vacuum along +z. The minima and saddles are r²SCAN+rVV10's. The slab is periodic in its plane, so two bonded atoms may be printed a cell apart.", "the path's start": "Li46 9.20 3.75 14.00; Li47 9.89 1.02 13.93; Li48 8.18 2.05 11.99; Li49 7.16 0.33 13.91; Li52 5.80 5.79 13.93; Li53 6.48 3.08 13.92; F110 5.79 5.79 11.97; F121 8.17 2.03 13.99; F122 6.81 7.50 13.99; F123 4.77 4.09 13.99; F124 7.49 4.78 13.97; F129 4.09 6.81 13.99; Si151 8.98 1.60 17.15; H152 9.90 1.03 16.14; Cl153 8.99 3.66 16.84; C154 7.25 0.97 16.98; H155 6.67 1.22 17.87; H156 6.74 1.39 16.12; H157 7.25 -0.12 16.88; C158 9.67 1.27 18.85; H159 9.01 1.67 19.62; H160 9.77 0.19 19.01; H161 10.65 1.73 18.97", "saddle 1": "Li46 9.24 3.86 13.96; Li47 9.98 0.96 14.04; Li48 8.17 2.05 11.86; Li49 7.09 0.23 13.97; Li52 5.80 5.80 13.94; Li53 6.37 3.15 14.17; F110 5.79 5.79 11.97; F121 8.19 2.01 14.58; F122 6.81 7.50 13.98; F123 4.74 4.11 13.96; F124 7.52 4.79 13.92; F129 4.09 6.82 13.98; Si151 8.41 1.67 16.44; H152 9.73 1.12 15.92; Cl153 6.80 3.25 16.55; C154 7.32 0.19 16.72; H155 6.99 0.19 17.76; H156 6.40 0.22 16.12; H157 7.83 -0.76 16.53; C158 9.20 2.34 18.01; H159 8.47 2.59 18.78; H160 9.90 1.59 18.39; H161 9.78 3.24 17.80", "saddle 2": "Li46 9.25 3.90 13.93; Li47 10.05 0.92 13.95; Li48 8.15 2.06 11.82; Li49 7.05 0.21 13.94; Li52 5.79 5.74 14.16; Li53 6.25 3.22 14.42; F110 5.79 5.80 11.97; F121 8.24 2.09 14.78; F122 6.82 7.48 14.00; F123 4.69 4.11 13.85; F124 7.54 4.75 13.93; F129 4.08 6.84 14.00; Si151 8.72 1.84 16.38; H152 9.88 0.94 16.12; Cl153 6.02 3.85 16.58; C154 7.39 0.88 17.24; H155 7.01 1.45 18.09; H156 6.54 0.73 16.58; H157 7.76 -0.09 17.58; C158 9.36 3.42 17.07; H159 8.56 4.15 17.16; H160 9.77 3.22 18.07; H161 10.18 3.80 16.46", "the path's end": "Li46 9.26 3.90 13.91; Li47 10.06 0.90 13.93; Li48 8.15 2.07 11.82; Li49 7.05 0.22 13.94; Li52 5.78 5.75 14.41; Li53 6.25 3.29 14.46; F110 5.79 5.79 11.93; F121 8.24 2.10 14.83; F122 6.82 7.47 14.02; F123 4.68 4.09 13.85; F124 7.56 4.73 13.92; F129 4.08 6.84 14.02; Si151 8.74 1.88 16.42; H152 9.85 0.91 16.23; Cl153 5.96 4.45 16.51; C154 7.31 1.11 17.29; H155 6.50 1.83 17.37; H156 6.95 0.22 16.78; H157 7.61 0.81 18.30; C158 9.34 3.50 17.04; H159 8.52 4.23 17.02; H160 9.67 3.39 18.08; H161 10.19 3.86 16.46"}, "notes_on_the_results": {"doubts": ["Si151–Cl153 parted between intermediate 1 and intermediate 2, where no saddle was located, so the saddles given are those of other parts of the step.", "This path leaves the surface 1.69 eV above its lowest form, so its reaction energy, and any rise to its products, overstate what the exchange has to cost."]}, "run_times": ["search for a molecule's low forms with the learned potential OrbMol-v2, 2 runs (11 atoms): 16 s each on 8 vCPUs (AMD EPYC).", "search for the step's paths with the learned potential PET-MAD and D3(BJ) (161 atoms): 6,800 s on 16 vCPUs (AMD EPYC).", "r²SCAN+rVV10 relaxation, with the learned potential PET-MAD choosing the steps, 7 runs (150 to 161 atoms): 31 to 226 s each on 16 vCPUs (AMD EPYC, Intel Xeon).", "r²SCAN+rVV10 single point, with a search for lower electronic states, 13 runs (150 to 161 atoms): 37 to 226 s each on 16 vCPUs (AMD EPYC, AMD EPYC 9755, Intel Xeon, Intel Xeon 6975P-C).", "r²SCAN+rVV10 relaxation of a molecule in the DFT code, with the learned potential PET-MAD choosing the steps, 3 runs (11 atoms): 23 to 28 s each on 8 vCPUs (AMD EPYC, Intel Xeon).", "r²SCAN+rVV10 single point of a molecule in the DFT code, with a search for lower electronic states, 5 runs (11 atoms): 29 to 45 s each on 8 vCPUs (AMD EPYC, Intel Xeon).", "r²SCAN+rVV10 search for saddles and their ends in the DFT code, with the learned potential PET-MAD choosing the steps (161 atoms): 11,689 s on 16 vCPUs (Intel Xeon).", "rev-vdW-DF2 single point of a molecule in the DFT code, with a search for lower electronic states, 4 runs (11 atoms): 20 to 28 s each on 8 vCPUs (AMD EPYC).", "RPBE single point of a molecule in the DFT code, with a search for lower electronic states, 4 runs (11 atoms): 12 to 25 s each on 8 vCPUs (AMD EPYC, Intel Xeon).", "HSE06-D3(BJ) single point of a molecule in the DFT code, with a search for lower electronic states, 4 runs (11 atoms): 26 to 49 s each on 8 vCPUs (AMD EPYC, Intel Xeon).", "ωB97M-V single point of a molecule in the DFT code, with a search for lower electronic states, 2 runs (11 atoms): 90 to 141 s each on 8 vCPUs (AMD EPYC, Intel Xeon).", "rev-vdW-DF2 single point, with a search for lower electronic states, 2 runs (150 atoms): 28 to 60 s each on 16 vCPUs (AMD EPYC).", "RPBE single point, with a search for lower electronic states, 2 runs (150 atoms): 17 to 54 s each on 16 vCPUs (AMD EPYC, Intel Xeon).", "HSE06-D3(BJ) single point, with a search for lower electronic states (150 atoms): 21 s on one H200.", "ωB97M-V single point, with a search for lower electronic states (150 atoms): 25 s on one H200.", "rev-vdW-DF2 single points on 5 structures in the DFT code, with a search for lower electronic states (161 atoms): 596 s on 16 vCPUs (Intel Xeon).", "RPBE single points on 5 structures in the DFT code, with a search for lower electronic states (161 atoms): 267 s on 16 vCPUs (Intel Xeon).", "HSE06-D3(BJ) single points on 5 structures in the DFT code, with a search for lower electronic states (161 atoms): 72 s on one H100.", "ωB97M-V single points on 5 structures in the DFT code, with a search for lower electronic states (161 atoms): 111 s on one H100.", "r²SCAN+rVV10 force constants by finite differences in the DFT code, 6 runs (150 to 161 atoms): 779 to 4,536 s each on 16 vCPUs (AMD EPYC, Intel Xeon).", "r²SCAN+rVV10 force constants by finite differences in the DFT code, 2 runs (11 atoms): 177 to 236 s each on 8 vCPUs (AMD EPYC, Intel Xeon).", "search for bound states with the learned potential PET-MAD and D3(BJ) (161 atoms): 459 s on 16 vCPUs (AMD EPYC).", "search for low forms with the learned potential PET-MAD and D3(BJ) (150 atoms): 1,852 s on 16 vCPUs (AMD EPYC).", "HSE06-D3(BJ) single point, with a search for lower electronic states (150 atoms): 218 s on 16 vCPUs (AMD EPYC).", "ωB97M-V single point, with a search for lower electronic states (150 atoms): 741 s on 16 vCPUs (AMD EPYC).", "r²SCAN+rVV10 relaxation of a molecule in the DFT code, with the learned potential OrbMol-v2 choosing the steps, 2 runs (11 atoms): 19 to 21 s each on 16 vCPUs (AMD EPYC).", "a run of the DFT code that needed more memory, 2 runs (11 atoms): 24 to 42 s each on 8 vCPUs (AMD EPYC).", "ωB97M-V single point of a molecule in the DFT code, with a search for lower electronic states (11 atoms): 19 s on one H100.", "ωB97M-V single point of a molecule in the DFT code, with a search for lower electronic states (11 atoms): 17 s on one H200."]}